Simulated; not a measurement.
{"formula": "AgC2N3", "space_group": "P3_121", "property": "infrared spectrum", "method": {"name": "r²SCAN+rVV10, from the harmonic vibrations at Γ and the Born charges, with the response to a field in r²SCAN", "program": "dft", "known_error": "In our tests of r²SCAN on 200 measured infrared and Raman lines of 41 crystals, half of the frequencies were within 1.6% and nine in ten within 7%, soft ones worst, but no intensity was compared with a measurement."}, "notes": ["By symmetry, the optical modes are 8A1, seen in Raman spectra alone; 9A2, seen in infrared spectra alone; and 17E, seen in both Raman and infrared spectra.", "The lines are at their harmonic, transverse frequencies. Stability away from Γ wasn't calculated. Only some are described one by one, mostly the strongest. Intensities are areas, averaged over directions and for a mole of the formula as it's written. A relative one has the largest as 100. Brackets give the direction of the field that is absorbed. Only the main shares of the kinetic energy are given. A line with no motion named may still stretch bonds.", "The remaining notes are on the crystal's structure and ground state.", "The gap in r²SCAN+rVV10 is typically 20 to 30% too narrow, by our tests."], "caution": "Some of these results are doubtful; see the notes after them.", "structure": {"cell": {"a": 3.415, "c": 23.801}, "sites": [["Ag", "3a", 0.3314, 0, "1/3"], ["C", "6c", 0.0746, 0.4921, 0.214], ["N", "3b", 0.2867, 0, "5/6"], ["N", "6c", 0.1433, 0.6336, 0.2598]], "relaxed_in": "r²SCAN+rVV10", "starting_structure": "a calculated one from the Materials Project"}, "values": {"infrared_active_lines": 26, "strongest_line_cm-1": 2302, "its_intensity_km_per_mol": 3543, "total_intensity_km_per_mol": 4286, "highest_polar_longitudinal_frequency_cm-1": 2388, "lines": [{"frequency_cm-1": 14, "symmetry": "A2 (∥ c)", "relative_intensity": 0, "raman_active": false, "kinetic_energy": "Ag 43%, N 37%, C 20%"}, {"frequency_cm-1": 1471, "symmetry": "A2 (∥ c)", "relative_intensity": 8, "raman_active": false, "kinetic_energy": "N 99%", "motion": "stretches C–N antisymmetrically"}, {"frequency_cm-1": 2302, "symmetry": "A2 (∥ c)", "relative_intensity": 100, "raman_active": false, "kinetic_energy": "C 64%, N 36%", "motion": "stretches C–N"}, {"frequency_cm-1": 2335, "symmetry": "E (⊥ c)", "relative_intensity": 3, "raman_active": true, "kinetic_energy": "C 67%, N 33%", "motion": "stretches C–N"}, {"frequency_cm-1": 2387, "symmetry": "E (⊥ c)", "relative_intensity": 0, "raman_active": true, "kinetic_energy": "C 64%, N 36%", "motion": "stretches C–N"}], "all_absorbing_lines_cm-1": [14, 18, 33, 41, 57, 69, 77, 97, 119, 119, 164, 235, 310, 349, 471, 471, 492, 494, 513, 638, 980, 1471, 1480, 2302, 2335, 2387], "their_relative_intensities": [0, 0, 0, 0, 0, 0, 0, 1, 1, 0, 1, 0, 0, 1, 2, 0, 0, 0, 0, 1, 1, 8, 0, 100, 3, 0]}, "ground_state": {"method": "r²SCAN+rVV10", "program": "dft", "energy_above_hull_meV_per_atom": 411, "magnetic_order": "none"}, "notes_on_the_results": {"notes": ["The Born charges, as means over directions and each element's atoms, are 1.15 for Ag, 1.46 for C and −1.36 for N.", "The lowest vibration at Γ, at 14 cm⁻¹, is too near zero to tell whether the crystal would distort."]}, "run_times": {"this_property": ["r²SCAN+rVV10 finite-difference Γ-point phonons with their ground state (18 atoms, 49 k-points): 4.8 min on 16 vCPUs (AMD EPYC).", "r²SCAN DFPT permittivity and Born charges with their ground state (18 atoms, 49 k-points, 144-point k-mesh for the field's response in a reduced basis): 58 s on 16 vCPUs (AMD EPYC).", "Together these used 93 vCPU-minutes."]}}